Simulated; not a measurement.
{"formula": "NiRhTe4", "space_group": "C2/m", "property": "optical response and colour of a metal", "method": {"name": "r²SCAN+rVV10", "program": "dft", "known_error": "In our tests on 21 metals, its reflectance near 633 nm missed the measured one by 4 percentage points in the median, but by 19 to 28 in copper, TiN and AuAl₂, and in an earlier test by 38 in VN."}, "notes": ["The spectrum is that of independent particles, without local fields or spin–orbit coupling. The free electrons' damping isn't calculated, but taken as 0.1 eV. The transitions between bands are smeared by 0.1 eV, and their lifetimes, which would smooth peaks and dips, are left out.", "A reflectance is a flat surface's at normal incidence, and the colour is that of its mirror reflection in daylight. They and ε are means over polarisations. The film is free-standing and has that mean ε, and the sunlight is AM1.5G. The sphere is far smaller than the wavelength, and a value for a range is a mean over photon energy.", "Local fields would change ε most for light polarised perpendicular to its layers.", "The lowest plasmon is taken as the first energy at which ε₁ rises through zero with an ε₂ under 2, or under 5 if that zero is sharp. The strongest peak of energy loss can lie far higher. Over 8 eV ε₁ often grazes zero, so the plasmon can be many eV wide, and another zero could have counted. Its energy hasn't been tested against measurement."], "values": {"unscreened_plasma_energy_of_free_electrons_eV": 4.21, "least_unscreened_plasma_energy_over_polarisations_eV": 3.34, "polarisation_of_plasmon_and_onset": "in the direction in which the crystal conducts best", "lowest_plasmon_eV": 18.62, "interband_onset_eV": null, "reflectance_percent": {"450 nm": 57, "550 nm": 58, "633 nm": 60, "650 nm": 61}, "permittivity_at_633_nm": {"ε1": -5.3, "ε2": 22}, "interband_ε2": {"0.5 eV": 54, "0.75 eV": 38, "1 eV": 33, "1.25 eV": 28, "1.5 eV": 28, "2 eV": 21, "3 eV": 10, "5 eV": 5.5}, "plasmonic_quality_−ε1/ε2_at_633_nm": 0.24, "colour_CIELAB": {"L*": 81, "a*": 1, "b*": 2, "C*": 2}, "sunlight_absorbed_by_an_opaque_piece_percent": 39, "daylight_through_a_10_nm_film_percent": 23, "width_of_hyperbolic_range_eV": 0.0, "absorption_of_a_small_sphere_in_water_um2_per_um3": {"400 to 700 nm": 17, "700 to 1350 nm": 4.6}, "mean_interband_ε2_from_800_to_2500_nm": 35}, "structure": {"cell": {"a": 12.647, "b": 3.91, "c": 6.781, "beta": 122.86}, "sites": [["Ni", "2a", 0, 0, 0], ["Rh", "2d", 0, 0.5, 0.5], ["Te", "4i", 0.1253, 0, 0.4552], ["Te", "4i", 0.3786, 0, 0.0381]], "relaxed_in": "r²SCAN+rVV10", "starting_structure": "a calculated one, made by putting other elements into a structure from the Materials Project or the Crystallography Open Database and relaxing it with the learned potential PET-OMat"}, "ground_state": {"method": "r²SCAN+rVV10", "program": "dft", "energy_above_hull_meV_per_atom": 9, "magnetic_order": "none"}, "notes_on_the_results": {"notes": ["The free electrons' plasma energy is 4.21 eV (4.6 at 9° from c, 4.5 along b and 3.3 nearly perpendicular to the bc plane). The plasmon is given for light polarised in the direction in which the crystal conducts best. That polarisation's ε₁ first rises through zero at 4.59 eV, but with an ε₂ of 4.8 that is too damped to count as a plasmon. With such a loss a zero counts only if its width is under a fifth of its energy, and this one's width is 2.40 eV. The lowest zero that is sharp, or has little loss, is the plasmon at 18.62 eV.", "For light polarised in the direction in which the crystal conducts best, the ε₂ of the transitions between bands is already over 1 at 0.3 eV, the lowest energy that is looked at, so no onset is given. A clear window, in which it stays under 1 just above the plasmon, is looked for only where the plasmon lies under 5 eV.", "At 633 nm, by axis, ε is −8.7 + 22i at 14° from c, −7.4 + 21i along b and 0.10 + 23i at 18° from a. Depending on the polarisation, the reflectance runs from 56 to 64%, a contrast of 8 points.", "The absorption of a small sphere of it in water has no strong, clear peak between 0.5 and 5 eV, but rises to 72 μm² per μm³ by 5 eV. The sphere's plasmon needs ε₁ near −3.5 and a small ε₂.", "From 4.60 eV to 8 eV, the highest that is looked at, ε₁ is negative for one polarisation and positive for another, and that is the widest of several such stretches. But to count as hyperbolic it has to be larger in size than ε₂ in both, and no such range is 0.05 eV wide. Within that stretch it comes nearest at 5.28 eV, where ε is −2.5 + 5.5i nearly perpendicular to the bc plane and 1.1 + 4.8i along b."]}, "run_times": {"this_property": ["r²SCAN+rVV10 single point with independent-particle optics (6 atoms, 432 k-points, 100 bands, k·p interpolation between the k-points): 2.4 min on 4 vCPUs (AMD EPYC)."]}}